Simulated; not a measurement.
{"formula": "Rb3LaSc2Se6", "space_group": "C2/m", "property": "orbital make-up of the electronic states", "method": {"name": "r²SCAN+rVV10, with Löwdin's projections of the states", "program": "our DFT code", "known_error": "In our tests on 61 crystals, our DFT code and VASP agreed within 0.05 eV on a centre and 1 point on a share nine times in ten, but another choice of orbitals often changes a share by 10 to 60% of itself, and typically moves a centre by 0.1 eV, or by 0.3 for an early metal's d and 0.7 for a metal's p."}, "notes": ["Our DFT code projects the states on free atoms' orbitals, made orthogonal by Löwdin's method, and our own script averages over energy, so counts and shares are approximate.", "A shell's centre is the mean energy of the middle 80% of its filled states, over all its element's atoms, and its marks are the means around their 10% and 90% points. Its count includes its share of the bonds, so a formally empty shell has one too.", "Energies are from the valence-band top, and states are counted down to −12 eV, or −17 for Rb 4p, La 5d, Sc 3d and Se 4p. A shell may have gaps between its marks, so its centre is a mean and needn't be a level. Weight in a distant band can pull a mark far out, and the centre too.", "The shares of the highest filled and the lowest empty state are means over any states that are degenerate with them. Those within 0.3 eV can differ, since a flatter band nearby can outweigh that state.", "The rest of the states lies in shells that aren't named, such as most elements' outer s, or in no orbital, as between the atoms. Most metals' empty p shells aren't projected on, so their neighbours' counts and shares take in part of that weight.", "The d shells of La and Sc are wide enough to take in part of the neighbours' states, so their weight in the filled states can be too high.", "The f shell of La is empty in the free atom, so its count is mixed in from other states, and its weight in the filled states depends much on the projection.", "These states are calculated without spin–orbit coupling, which would split Rb 4p and Se 4p.", "The remaining notes are on the crystal's structure and ground state.", "The gap in r²SCAN+rVV10 is typically 20 to 30% too narrow, by our tests."], "values": {"filled_shells": {"Rb 4p": {"electrons_per_atom": 6.0, "centre_eV": -10.65, "lower_mark_eV": -11.2, "upper_mark_eV": -10.4}, "La 5d": {"electrons_per_atom": 1.8, "centre_eV": null, "lower_mark_eV": null, "upper_mark_eV": -1.0}, "La 4f": {"electrons_per_atom": 0.2, "centre_eV": -0.94, "lower_mark_eV": -3.8, "upper_mark_eV": -0.3}, "Sc 3d": {"electrons_per_atom": 1.5, "centre_eV": null, "lower_mark_eV": null, "upper_mark_eV": -0.9}, "Se 4p": {"electrons_per_atom": 4.9, "centre_eV": -1.56, "lower_mark_eV": -2.8, "upper_mark_eV": -0.5}}, "shares_within_0.3_eV_of_the_valence_band_top_percent": {"Se 4p": 92, "La 4f": 3, "Sc 3d": 2, "La 5d": 1, "the rest": 2}, "shares_within_0.3_eV_of_the_conduction_band_bottom_percent": {"Sc 3d": 60, "La 5d": 19, "Se 4p": 6, "La 4f": 1, "the rest": 14}, "shares_of_the_highest_filled_state_percent": {"Se 4p": 95, "La 4f": 3, "Sc 3d": 1, "the rest": 2}, "shares_of_the_lowest_empty_state_percent": {"Sc 3d": 55, "La 5d": 22, "Se 4p": 5, "the rest": 18}}, "structure": {"cell": {"a": 7.185, "b": 12.447, "c": 8.229, "beta": 107.01}, "sites": [["Rb", "2a", 0, 0, 0], ["Rb", "4g", 0, 0.3392, 0], ["La", "2d", 0, 0.5, 0.5], ["Sc", "4h", 0, 0.1672, 0.5], ["Se", "4i", 0.2066, 0, 0.6912], ["Se", "8j", 0.2434, 0.3213, 0.6935]], "relaxed_in": "r²SCAN+rVV10", "starting_structure": "a calculated one from the Alexandria database"}, "ground_state": {"method": "r²SCAN+rVV10", "program": "our DFT code", "energy_above_hull_meV_per_atom": 23, "magnetic_order": "none"}, "notes_on_the_results": {"notes": ["Part of La 5d lies far down, among the s bands, which pull its lower mark down to −11.4 eV, and can pull its centre too, which comes out at −2.82 eV, so neither is given as a value.", "Part of Sc 3d lies far down, among the s bands, which pull its lower mark down to −7.2 eV, and can pull its centre too, which comes out at −1.80 eV, so neither is given as a value.", "The highest energy at which Rb 4p holds most of the states is −10.17 eV, and the next band begins 6.85 eV above that."]}, "run_times": {"this_property": ["Our DFT code, r²SCAN+rVV10 single point with density of states (12 atoms, 4×4×4 k-mesh, 567-point k-mesh for the density of states): 64 s on 16 vCPUs (Intel Xeon)."]}}